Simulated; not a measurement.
{"formula": "EuAl4S7", "space_group": "Pmn2_1", "property": "refractive index and optical absorption", "method": {"name": "r²SCAN by independent particles, moved to HSE06's gap, without excitons, local fields, phonons or spin–orbit coupling", "program": "dft", "known_error": "We have no test on magnets, and in our tests on 54 other crystals with direct gaps over 1.2 eV, it missed the refractive index measured below the gap by 3% on average."}, "notes": ["The onsets share the error of HSE06's gap. In our tests on three rock-salt chalcogenides of divalent europium, HSE06's gap was 1 to 1.5 eV narrower than the measured one, and we have no test on its other compounds.", "The remaining notes are on the crystal's structure and ground state.", "r²SCAN can make the volume of a compound of divalent Eu 5% too small.", "r²SCAN puts europium's filled 4f states too high, so the real gap may be much wider than r²SCAN's.", "r²SCAN can choose the wrong magnetic order, or give one to a crystal that really has none."], "caution": "Some of these results are doubtful; see the notes after them.", "values": {"refractive_index_at_long_wavelengths": 2.01, "electronic_permittivity": 4.05, "refractive_index_at_589_nm": 2.06, "refractive_index_at_589_nm_by_polarisation": {"along a": 2.08, "along b": 2.05, "along c": 2.05}, "birefringence_at_long_wavelengths": 0.028, "birefringence_at_589_nm": 0.032, "abbe_number": 31, "onset_of_direct_absorption_at_1_per_μm_eV": 3.63, "onset_above_band_gap_eV": 0.29, "onset_of_direct_absorption_at_10_per_μm_eV": 6.46, "direct_absorption_at_589_nm_per_μm": 0, "efficiency_of_an_ideal_solar_cell_0.5_μm_thick_by_direct_absorption_percent": 1.0}, "structure": {"cell": {"a": 14.972, "b": 6.245, "c": 5.964}, "sites": [["Eu", "2a", 0, 0.1045, 0], ["Al", "4b", 0.1199, 0.6599, 0.2962], ["Al", "4b", 0.2488, 0.1746, 0.3085], ["S", "2a", 0, 0.8378, 0.4199], ["S", "4b", 0.1168, 0.315, 0.3922], ["S", "4b", 0.1189, 0.7092, 0.9235], ["S", "4b", 0.248, 0.8237, 0.4222]], "relaxed_in": "r²SCAN", "starting_structure": "a guess, made by putting other elements into another crystal's structure, and relaxing or resizing it with learned potentials"}, "ground_state": {"method": "r²SCAN", "program": "dft", "energy_above_hull_meV_per_atom": 43, "magnetic_order": "ferromagnetic", "kind_of_order_is_decided_in_this_method": false}, "notes_on_the_results": {"notes": ["Every transition is moved up by 2.04 eV, which makes the least direct gap 3.37 eV, as in HSE06. That is also its band gap, to within 0.02 eV.", "The transition across r²SCAN's least direct gap, at Γ, is weak: its Kane energy 2|p|²/m is 0.11 eV, as a mean over polarisations (0.23 along a, 0.05 along b and 0.06 along c). That is summed over the 14 transitions within about 0.03 eV of the lowest. The first transition at that point whose mean Kane energy is 1 eV or more lies 2.89 eV higher.", "Some polarisation reaches 1 per μm at 3.44 eV, and at 3.83 eV all of them do, a spread of 0.39 eV. By axis, it is first reached at 3.44 eV along a, 3.72 eV along b and 3.83 eV along c.", "Up to 10 eV, the mean ε₂, smoothed by 0.1 eV, has peaks of 0.45 at 4.1 eV and 8.9 at 8.8 eV.", "The shift exceeds the gap that it corrects, so the strength of the absorption near the edge is uncertain. Where that absorption is strong, the index is uncertain too, even at long wavelengths. In a magnet one shift for all transitions is crude, and those within an ion's own shell, which colour many such crystals, are missing. r²SCAN misplaces the f levels of Eu, so the transitions from or to them are unreliable.", "The remaining notes are on the crystal's structure and ground state.", "The magnetic order is undecided, since the lowest states are too close to rank with confidence.", "The gap depends on the order: in r²SCAN and on the same k-points, another state, with opposed spins and no net moment, has a gap that is 0.10 eV wider."]}, "run_times": {"this_property": ["HSE06 single point with band energies (24 atoms, 18 k-points, bands at 7 k-points, spin-polarised): 1.8 min on 16 vCPUs (Intel Xeon).", "r²SCAN single point with independent-particle optics (24 atoms, 80 k-points, 40-point k-mesh for the optics, 205 bands, k·p interpolation between the k-points, spin-polarised): 54 s on 16 vCPUs (AMD EPYC).", "r²SCAN single point with independent-particle optics (24 atoms, 80 k-points, 1 k-point for the optics, 59 empty bands, spin-polarised): 45 s on 16 vCPUs (AMD EPYC).", "Together these used 55 vCPU-minutes."]}}